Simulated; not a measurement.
{"formula": "TiTa2Ir", "space_group": "Ama2", "property": "Mössbauer parameters", "of": {"nucleus": "193Ir"}, "method": {"name": "r²SCAN", "program": "dft", "known_error": "These runs use's own PAW data, which differ from the ground state's."}, "notes": ["Spin–orbit coupling is left out, which can move the gradients at and beside Ta and Ir. In our tests it moved some heavy elements' by next to nothing, and Bi's in Bi₂Se₃ by over half.", "Where the asymmetry is near 1, the signs and Vzz's axis say little."], "structure": {"cell": {"a": 5.122, "b": 7.175, "c": 7.166}, "sites": [["Ti", "4b", 0.25, 0.1236, 0], ["Ta", "4a", 0, 0, 0.3701], ["Ta", "4b", 0.25, 0.3735, 0.2499], ["Ir", "4b", 0.25, 0.248, 0.624]], "relaxed_in": "r²SCAN", "starting_structure": "a calculated one from the Open Quantum Materials Database"}, "values": {"sites": {"Ir": {"isomer_shift_mm_per_s": 1.64, "quadrupole_splitting_mm_per_s": -0.7, "Vzz_1e21_V_per_m2": -4.07, "asymmetry": 0.83, "Vzz_axis": "at 27° to its shortest bond (to Ta)"}}}, "ground_state": {"method": "r²SCAN", "program": "dft", "energy_above_hull_meV_per_atom": 0, "magnetic_order": "none"}, "notes_on_the_results": {"notes": ["The parameters are for atoms at rest. Velocities are for the γ ray of 73 keV. The splitting has the sign of eQVzz, for the ground level's tabulated quadrupole moment Q of +751 mb (Stone, IAEA, INDC(NDS)-0833, 2021).", "By Löwdin's projections in the DFT code, Ir's d orbitals hold 7.84 electrons, and dxy + dx²−y² − (dxz + dyz)/2 − dz² is +0.01, with z along the axis of Vzz. These counts move charge from anions to cations, so they compare only between sites with like neighbours, and to about 0.03 electron. A positive imbalance makes Vzz more positive, but uneven p orbitals, which aren't counted, often outweigh it.", "The isomer shift is against Ir metal, from the density at the nucleus by a straight line that is fitted to the measured shifts of 7 sites. So few sites make the known error itself unsure, and five of them are complex ions, which we calculated in salts of our own choice."]}, "run_times": {"this_property": ["r²SCAN single point with electric field gradients (8 atoms, 2,816 k-points): 4.6 min on 4 vCPUs (Intel Xeon).", "r²SCAN single point with electric field gradients on a coarser k-mesh as a check (8 atoms, 1,400 k-points): 3.7 min on 4 vCPUs (Intel Xeon).", "r²SCAN single point (8 atoms, 700 k-points): 46 s on 4 vCPUs (AMD EPYC).", "Together these used 36 vCPU-minutes."]}}